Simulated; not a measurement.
{"formula": "C8H16Br2S2Se", "space_group": "C2/c", "property": "band gap", "method": {"name": "HSE06, without phonons or spin–orbit coupling, but for the values that name the coupling", "program": "dft", "known_error": ""}, "notes": ["Coordinates of k are in the reciprocal axes of the conventional cell."], "values": {"band_gap_eV": 3.11, "gap_type": "indirect, but nearly direct", "valence_top_at": "Γ", "conduction_bottom_at": "zone-boundary point k = (1, 0, 0)", "least_direct_gap_eV": 3.14, "least_direct_gap_at": "zone-boundary point k = (1, 0, 0)", "band_gap_with_spin_orbit_eV": 3.1}, "structure": {"cell": {"a": 15.807, "b": 9.274, "c": 9.285, "beta": 113.02}, "sites": [["C", "8f", 0.083, 0.3948, 0.1556], ["C", "8f", 0.1155, 0.3355, 0.0336], ["C", "8f", 0.1515, 0.3405, 0.3128], ["C", "8f", 0.1637, 0.1789, 0.2958], ["H", "8f", 0.0142, 0.3532, 0.1319], ["H", "8f", 0.0637, 0.3343, 0.9146], ["H", "8f", 0.0798, 0.5126, 0.1507], ["H", "8f", 0.1117, 0.1144, 0.3162], ["H", "8f", 0.1284, 0.3588, 0.4078], ["H", "8f", 0.1775, 0.3894, 0.0355], ["H", "8f", 0.2172, 0.3954, 0.342], ["H", "8f", 0.2318, 0.1399, 0.3703], ["Se", "4a", 0, 0, 0], ["S", "8f", 0.149, 0.1491, 0.0916], ["Br", "8f", 0.1108, 0.1911, 0.6773]], "relaxed_in": "r²SCAN+rVV10", "starting_structure": "a measured one from the Crystallography Open Database"}, "ground_state": {"method": "r²SCAN+rVV10", "program": "dft", "energy_above_hull_meV_per_atom": 35, "band_gap_eV": 2.31, "magnetic_order": "none"}, "notes_on_the_results": {"notes": ["The gap with spin–orbit coupling is HSE06's, less the 0.01 eV that the coupling takes from the gap in r²SCAN on this structure."]}, "run_times": {"this_property": ["HSE06 single point with band energies (58 atoms, 18 k-points, bands at 4 k-points): 29 s on 32 vCPUs (Intel Xeon).", "r²SCAN single point, 2 runs (58 atoms): 9 s (18 k-points) and 46 s (60 k-points) on 16 vCPUs (Intel Xeon).", "r²SCAN single point with band energies, 2 runs (58 atoms, 18 k-points): 40 s (bands at 29 k-points) and 49 s (bands at 52 k-points) on 16 vCPUs (Intel Xeon).", "r²SCAN+SOC single point with band energies (58 atoms, 18 k-points, with a search for the band edges over many further k-points): 25 s on 16 vCPUs (Intel Xeon).", "Together these used 61 vCPU-minutes.", "Of these, the runs added for a study of the band edges with spin–orbit coupling (methods run: r²SCAN, r²SCAN+SOC) used 45 vCPU-minutes.", "A calculation may also rest on runs that weren't added for it."]}}